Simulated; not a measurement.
{"formula": "CsScSnI6", "space_group": "P312", "property": "band gap", "method": {"name": "HSE06, without phonons or spin–orbit coupling, but for the values that name the coupling", "program": "dft", "known_error": "In our tests on 31 oxides and halides of Zn, Cd, Ga, In, Ge, Sn or Sb, HSE06's gap was nearly always narrower than the measured one, by 0.55 eV on average."}, "notes": ["HSE06's band edges were sought on its k-mesh, at points where the ground state's bands lie at or near their edges, and where its own levels pointed to a narrower gap. So a place that symmetry doesn't fix is usually taken from those bands, and is only rough.", "The change that spin–orbit coupling makes to the gap is from HSE06 made self-consistent with it.", "Coordinates of k are in the reciprocal axes of the conventional cell."], "structure": {"cell": {"a": 7.814, "c": 8.285}, "sites": [["Cs", "1a", 0, 0, 0], ["Sc", "1d", "1/3", "2/3", 0.5], ["Sn", "1f", "2/3", "1/3", 0.5], ["I", "6l", 0.0246, 0.3781, 0.294]], "relaxed_in": "r²SCAN+rVV10", "starting_structure": "a calculated one from the Alexandria database"}, "values": {"band_gap_eV": 2.99, "gap_type": "indirect, but nearly direct", "valence_top_at": "near k = (0.35, −0.18, 0.4)", "conduction_bottom_at": "near k = (0.2, 0.2, 0)", "least_direct_gap_eV": 3.0, "least_direct_gap_at": "near k = (0.38, −0.19, 0.33)", "band_gap_with_spin_orbit_eV": 2.8, "gap_type_with_spin_orbit": "indirect", "least_direct_gap_with_spin_orbit_eV": 2.83}, "ground_state": {"method": "r²SCAN+rVV10", "program": "dft", "energy_above_hull_meV_per_atom": 57, "band_gap_eV": 2.28, "band_gap_with_spin_orbit_eV": 2.11, "magnetic_order": "none"}, "run_times": {"this_property": ["HSE06 single point with band energies, 2 runs (9 atoms): 18 s (12 k-points, bands at 4 k-points) and 51 s (3×3×3 k-mesh, bands at 7 k-points) on 16 vCPUs.", "HSE06+SOC single point with band energies (9 atoms, 12 k-points, bands at 4 k-points): 94 s on 32 vCPUs (AMD EPYC).", "Together these used 69 vCPU-minutes."]}}